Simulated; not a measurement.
{"formula": "ScAl", "space_group": "Pm-3m", "property": "relaxed structure and ground state", "method": {"name": "SCAN", "program": "VASP 6.6.1", "in_general": "The crystal is relaxed with density functional theory in VASP, a plane-wave PAW code, using SCAN, a meta-GGA functional, with spin. DFT starts from a learned potential's guess (PET-MAD or PET-OMat) where that lies near the starting structure, and from the starting structure too where the guess goes far. A few collinear magnetic orders are tried wherever a moment survives, and the relaxation keeps the starting symmetry unless such an order lowers it. All this is at 0 K, for perfectly ordered crystals, without zero-point energy, spin–orbit coupling, a Hubbard U or long-range dispersion forces. VASP gives the energies, forces and stresses, and our own optimiser moves the atoms and the cell, with the stress corrected for the finite cutoff."}, "values": {"volume_Å3_per_atom": 18.98, "density_g_per_cm3": 3.15, "formation_energy_eV_per_atom": -0.464, "band_gap_eV": 0.0, "magnetic_order": "none"}, "structure": {"cell": {"a": 3.361}, "sites": [["Sc", "1a", 0, 0, 0], ["Al", "1b", 0.5, 0.5, 0.5]], "relaxed_in": "SCAN", "starting_structure": "a calculated one from the Materials Project", "before_relaxation": {"space_group": "Pm-3m", "cell": {"a": 3.37}, "sites": [["Sc", "1a", 0, 0, 0], ["Al", "1b", 0.5, 0.5, 0.5]]}}, "notes_on_the_results": {"notes": ["Relaxed ScAl: space group Pm-3m, 2 atoms in the primitive cell, 18.98 Å³ per atom, 3.15 g/cm³", "Neighbours: Sc has 8 Al at 2.91 Å and 6 Sc at 3.36 Å. Al has 8 Sc at 2.91 Å [cube]. The shortest Al–Al distance is 3.36 Å.", "Formation energy: −0.464 eV per atom, from hcp Sc (space group P6_3/mmc, ferromagnetic in SCAN, unlike the real metal) and fcc Al (space group Fm-3m).", "Magnetism: no moments. No lower state came from starting with parallel spins.", "Band gap (SCAN): none, so it is a metal. The density of states at the Fermi level, averaged over about 0.1 eV, is 0.36 per eV per atom."]}, "run_times": {"this_calculation": ["VASP, SCAN single point, 3 runs (2 atoms, light settings): from 10 s (11×11×11 k-mesh) to 23 s (11×11×11 k-mesh, spin-polarised) on 4 vCPUs (AMD EPYC), summing to 47 s.", "The learned potential PET-OMat, finite-difference Hessian to precondition DFT's relaxation, 2 runs (2 atoms): 8 to 14 s each on 4 vCPUs.", "VASP, SCAN relaxation, 2 runs (2 atoms, 3 steps): 39 s (1,372 k-points) and 49 s (2,916 k-points) on 4 vCPUs (AMD EPYC).", "VASP, SCAN single point with band energies (2 atoms, 1,024 k-points, bands at 118 k-points): 29 s on 4 vCPUs (AMD EPYC).", "Together these used 12 vCPU-minutes."]}}